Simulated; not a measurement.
{"formula": "ScFe2Si2", "space_group": "I4/mmm", "property": "optical response and colour of a metal", "method": {"name": "r²SCAN", "program": "dft", "known_error": "In our tests on 21 metals, its reflectance near 633 nm missed the measured one by 4 percentage points in the median, but by 19 to 28 in copper, TiN and AuAl₂, and in an earlier test by 38 in VN."}, "notes": ["The spectrum is that of independent particles, without local fields or spin–orbit coupling. The free electrons' damping isn't calculated, but taken as 0.1 eV. The transitions between bands are smeared by 0.1 eV, and their lifetimes, which would smooth peaks and dips, are left out.", "A reflectance is a flat surface's at normal incidence, and the colour is that of its mirror reflection in daylight. They and ε are means over polarisations. The film is free-standing and has that mean ε, and the sunlight is AM1.5G. The sphere is far smaller than the wavelength, and a value for a range is a mean over photon energy.", "These are the figures of the magnetic order that is given, and can change much with that order. The plasma energy and colour can be far off if the moments are false.", "The lowest plasmon is taken as the first energy at which ε₁ rises through zero with an ε₂ under 2, or under 5 if that zero is sharp. The strongest peak of energy loss can lie far higher. Over 8 eV ε₁ often grazes zero, so the plasmon can be many eV wide, and another zero could have counted. Its energy hasn't been tested against measurement.", "The remaining notes are on the crystal's structure and ground state.", "r²SCAN puts the magnetic metals Cr, Fe and Co too low in energy beside many of their compounds, so one that has been made can seem unstable, most of all where that element is among its competing phases.", "r²SCAN can give a metal moments that are too large, or that the real one lacks, and can choose the wrong order."], "structure": {"cell": {"a": 3.705, "c": 10.472}, "sites": [["Sc", "2a", 0, 0, 0], ["Fe", "4d", 0, 0.5, 0.25], ["Si", "4e", 0, 0, 0.3903]], "relaxed_in": "r²SCAN", "starting_structure": "a calculated one from the Alexandria database"}, "values": {"unscreened_plasma_energy_of_free_electrons_eV": 4.16, "least_unscreened_plasma_energy_over_polarisations_eV": 3.65, "polarisation_of_plasmon_and_onset": "along c", "lowest_plasmon_eV": 18.33, "interband_onset_eV": null, "reflectance_percent": {"450 nm": 44, "550 nm": 48, "633 nm": 50, "650 nm": 50}, "permittivity_at_633_nm": {"ε1": 0.74, "ε2": 17}, "interband_ε2": {"0.5 eV": 47, "0.75 eV": 33, "1 eV": 29, "1.25 eV": 24, "1.5 eV": 20, "2 eV": 16, "3 eV": 12, "5 eV": 8.3}, "colour_CIELAB": {"L*": 75, "a*": 1, "b*": 4, "C*": 4}, "sunlight_absorbed_by_an_opaque_piece_percent": 45, "daylight_through_a_10_nm_film_percent": 30, "width_of_hyperbolic_range_eV": 0.0, "absorption_of_a_small_sphere_in_water_um2_per_um3": {"400 to 700 nm": 17, "700 to 1350 nm": 6.2}, "mean_interband_ε2_from_800_to_2500_nm": 29}, "ground_state": {"method": "r²SCAN", "program": "dft", "energy_above_hull_meV_per_atom": 30, "magnetic_order": "ferromagnetic"}, "notes_on_the_results": {"notes": ["The free electrons' plasma energy is 4.16 eV (3.7 across c and 5.0 along c). The plasmon is given for light polarised along c, where the crystal conducts best. That polarisation's ε₁ first rises through zero at 2.64 eV, but with an ε₂ of 10 that is too damped to count as a plasmon. The lowest zero that is sharp, or has little loss, is the plasmon at 18.33 eV.", "For light polarised along c, the ε₂ of the transitions between bands is already over 1 at 0.3 eV, the lowest energy that is looked at, so no onset is given. A clear window, in which it stays under 1 just above the plasmon, is looked for only where the plasmon lies under 5 eV.", "At 633 nm, by axis, ε is 1.6 + 18i across c and −1.1 + 15i along c.", "The absorption of a small sphere of it in water has no strong, clear peak between 0.5 and 5 eV, but rises to 55 μm² per μm³ by 5 eV. The sphere's plasmon needs ε₁ near −3.5 and a small ε₂.", "From 0.88 eV to 2.64 eV, ε₁ is negative for one polarisation and positive for another, and that is the widest of several such stretches. But to count as hyperbolic it has to be larger in size than ε₂ in both, and no such range is 0.05 eV wide. Within that stretch it comes nearest at 1.04 eV, where ε is 4.3 + 30i across c and −18 + 31i along c.", "The remaining notes are on the crystal's structure and ground state.", "The crystal lies 30 meV per atom above another structure of this formula, a measured one (COD 8104171) in space group Pbcm."]}, "run_times": {"this_property": ["r²SCAN single point with independent-particle optics (5 atoms, 1,200 k-points, 300-point k-mesh for the optics, 67 bands, k·p interpolation between the k-points, spin-polarised): 36 s on 4 vCPUs (AMD EPYC)."]}}